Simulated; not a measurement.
{"series": "cyclo[C(CHC)CHCHCHCHCH]* + O* → cyclo[C(CC)CHCHCHCHCH]* + OH*, on the clean faces of conductors", "what_changes": "the face", "about": "These values are gathered from the members' own records, and the series may have further members that aren't given here. A pair of members is compared in the methods that have both. The methods disagree on it if two put it in opposite orders, each by more than any stated margin, and it's otherwise too close to tell if one is within that margin. Signs are counted likewise. A percentage is null where the mean size is within the margin. Agreement between methods doesn't show that they're right.", "quantities": [{"quantity": "the reaction's energy, in eV", "methods_and_checks": ["Plane-wave PAW DFT. rev-vdW-DF2 made the structures and vibrations, from starts that learned potentials proposed, and r²SCAN+rVV10, optB88-vdW and RPBE are single points on those structures. optB88-vdW is close kin to rev-vdW-DF2, so their agreement shows little, and RPBE has no dispersion, so it binds large fragments too weakly. A star marks what is adsorbed. Each fragment is alone in its cell on a clean face, where a film that grows is crowded and rough. Energies are electronic, with no zero-point energy unless they say so. Against 9 binding energies of H, O and small molecules on Ru, Rh and Ir, derived from measurements, the mean absolute error was 0.33 eV (29% of the mean size) in rev-vdW-DF2, 0.49 (43%) in r²SCAN+rVV10, 0.33 (29%) in optB88-vdW and 0.29 (25%) in RPBE. In rev-vdW-DF2, all of them were too strong. RPBE's error is mostly that of NH₃ and two alkanes, which it binds too weakly or not at all. In rev-vdW-DF2, 7 differences between them of over 0.2 eV (0.61 on average) were 25% off, and 100% had the right sign. So rev-vdW-DF2 missed our pass mark (0.2 eV and 25%, with differences under 50% off and 85% right in sign). Trends between faces are barely tested. No measured case had a halogen, a precursor or a large ligand, or was on Mo or a compound."], "members": [{"member": "Mo(111)", "rev-vdW-DF2": 0.5, "r²SCAN+rVV10": 0.41, "optB88-vdW": 0.55, "RPBE": 0.36}, {"member": "Ru(10-15)", "rev-vdW-DF2": 0.46, "r²SCAN+rVV10": 0.36, "optB88-vdW": 0.51, "RPBE": 0.51}], "agreement": {"margin": 0.05, "all methods but RPBE": {"on_each_member's_sign": {"agree": 2, "disagree": 0}, "on_each_pair's_order": {"agree": 0, "disagree": 0, "too_close_to_tell": 1}}, "all methods": {"on_each_member's_sign": {"agree": 2, "disagree": 0}, "on_each_pair's_order": {"agree": 0, "disagree": 0, "too_close_to_tell": 1}}, "r²SCAN+rVV10 against rev-vdW-DF2": {"on_each_member's_sign": {"agree": 2, "disagree": 0}, "on_each_pair's_order": {"agree": 0, "disagree": 0, "too_close_to_tell": 1}, "mean_difference": -0.095, "mean_absolute_difference_as_percent_of_the_mean_size": 19.8, "mean_absolute_difference_in_changes_between_members_as_percent_of_their_mean_size": null}, "optB88-vdW against rev-vdW-DF2": {"on_each_member's_sign": {"agree": 2, "disagree": 0}, "on_each_pair's_order": {"agree": 0, "disagree": 0, "too_close_to_tell": 1}, "mean_difference": 0.05, "mean_absolute_difference_as_percent_of_the_mean_size": 10.4, "mean_absolute_difference_in_changes_between_members_as_percent_of_their_mean_size": null}, "RPBE against rev-vdW-DF2": {"on_each_member's_sign": {"agree": 2, "disagree": 0}, "on_each_pair's_order": {"agree": 0, "disagree": 0, "too_close_to_tell": 1}, "mean_difference": -0.045, "mean_absolute_difference_as_percent_of_the_mean_size": 19.8, "mean_absolute_difference_in_changes_between_members_as_percent_of_their_mean_size": null}}}, {"quantity": "the barrier, as the rise from the reactants to the highest of them, the top and the products, in eV", "methods_and_checks": ["Plane-wave PAW DFT. rev-vdW-DF2 made the structures and vibrations, from starts that learned potentials proposed, and r²SCAN+rVV10, optB88-vdW and RPBE are single points on those structures. optB88-vdW is close kin to rev-vdW-DF2, so their agreement shows little, and RPBE has no dispersion, so it binds large fragments too weakly. A star marks what is adsorbed. Each fragment is alone in its cell on a clean face, where a film that grows is crowded and rough. Energies are electronic, with no zero-point energy unless they say so. Against 15 barriers of small molecules on Ru, Rh, Ir and NiAl, derived from measurements (three are those of functionals that match molecular beams, one of them RPBE), the mean absolute error was 0.41 eV (46% of the mean size) in rev-vdW-DF2, 0.50 (55%) in r²SCAN+rVV10, 0.35 (39%) in optB88-vdW and 0.16 (18%) in RPBE. On average rev-vdW-DF2 put the 7 from the gas 0.56 eV (77%) too low, the 5 splittings on the surface 0.29 eV (31%) too low and the 3 recombinations 0.28 eV (22%) too high. In rev-vdW-DF2, 29 differences between them of over 0.2 eV (0.87 on average) were 58% off, and 86% had the right sign. So rev-vdW-DF2 missed our pass mark (0.2 eV and 25%, with differences under 50% off and 85% right in sign). RPBE met it. Trends between faces are barely tested. No measured case had a halogen, a precursor or a large ligand, or was on Mo or a silicide."], "members": [{"member": "Mo(111)", "rev-vdW-DF2": 1.55, "r²SCAN+rVV10": 1.51, "optB88-vdW": 1.63, "RPBE": 1.54}, {"member": "Ru(10-15)", "rev-vdW-DF2": 1.73, "r²SCAN+rVV10": 1.78, "optB88-vdW": 1.76, "RPBE": 1.76}], "agreement": {"margin": 0.05, "all methods but RPBE": {"on_each_member's_sign": {"agree": 2, "disagree": 0}, "on_each_pair's_order": {"agree": 1, "disagree": 0}}, "all methods": {"on_each_member's_sign": {"agree": 2, "disagree": 0}, "on_each_pair's_order": {"agree": 1, "disagree": 0}}, "r²SCAN+rVV10 against rev-vdW-DF2": {"on_each_member's_sign": {"agree": 2, "disagree": 0}, "on_each_pair's_order": {"agree": 1, "disagree": 0}, "mean_difference": 0.005, "mean_absolute_difference_as_percent_of_the_mean_size": 2.7, "mean_absolute_difference_in_changes_between_members_as_percent_of_their_mean_size": 50.0}, "optB88-vdW against rev-vdW-DF2": {"on_each_member's_sign": {"agree": 2, "disagree": 0}, "on_each_pair's_order": {"agree": 1, "disagree": 0}, "mean_difference": 0.055, "mean_absolute_difference_as_percent_of_the_mean_size": 3.4, "mean_absolute_difference_in_changes_between_members_as_percent_of_their_mean_size": 27.8}, "RPBE against rev-vdW-DF2": {"on_each_member's_sign": {"agree": 2, "disagree": 0}, "on_each_pair's_order": {"agree": 1, "disagree": 0}, "mean_difference": 0.01, "mean_absolute_difference_as_percent_of_the_mean_size": 1.2, "mean_absolute_difference_in_changes_between_members_as_percent_of_their_mean_size": 22.2}}}]}